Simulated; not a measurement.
{"formula": "Cu2GeS3", "space_group": "Imm2", "property": "core-level binding energy in X-ray photoemission", "of": {"line": "Ge 3d5/2"}, "method": {"name": "HSE06 without the valence electrons' spin–orbit coupling, with a core electron taken out of one atom in a supercell of 48 atoms, and the valence electrons relaxed (ΔSCF)", "program": "dft", "known_error": "In our tests without moments, this calculation in HSE06 put 15 measured lines of elements past Ti too low by 0.4 to 2.8 eV, so only differences between one element's crystals should be set against measurements."}, "notes": ["Counted from the valence band's top, an energy tells as much of that top as of the atom's charge, and a spectrum that is counted from the Fermi level would lie higher.", "The energies are the calculation's own, with no measured line to set their scale. In the supercell, the DFT code's search for a lower state of the electrons was off. Satellites, vibrations and surfaces are left out.", "The remaining notes are on the crystal's structure and ground state.", "r²SCAN puts Cu's and Ag's filled d levels too high, so such a compound's gap is typically 0.6 to 1.1 eV too narrow, and can close."], "caution": "Some of these results are doubtful; see the notes after them.", "values": {"binding_energy_from_the_valence_band_top_eV": null, "counted_from": "the valence band's top"}, "structure": {"cell": {"a": 3.748, "b": 11.104, "c": 5.277}, "sites": [["Cu", "4d", 0, 0.3334, 0], ["Ge", "2a", 0, 0, 0.0305], ["S", "2b", 0, 0.5, 0.2591], ["S", "4d", 0, 0.1678, 0.2563]], "relaxed_in": "r²SCAN", "starting_structure": "a calculated one from the Materials Project"}, "ground_state": {"method": "r²SCAN", "program": "dft", "energy_above_hull_meV_per_atom": 11, "magnetic_order": "none"}, "notes_on_the_results": {"notes": ["The hole leaves the supercell charged, and the permittivity with which that is corrected for couldn't be calculated. So the energies are too low, by up to about 1.5 eV in a supercell of the usual size, and aren't counted as this crystal's values. The range over the sites needs no such correction.", "These are the figures that aren't counted. Ge 30.34 eV.", "In HSE06 it has a gap of 0.6 eV on this calculation's k-points, where its ground state's own bands leave none. The zero is that of those few points."]}, "run_times": {"this_property": ["HSE06 single point (6 atoms, 192 k-points): 50 s on 16 vCPUs (AMD EPYC).", "HSE06 ΔSCF core-level binding energy from a ground state and a spin-polarised core-hole run (48 atoms, 8 k-points): 9.7 min on 32 vCPUs (AMD EPYC).", "r²SCAN single point, 2 runs (6 atoms): 3 s (64 k-points) and 13 s (256 k-points) on 4 vCPUs (AMD EPYC).", "r²SCAN ΔSCF core-level binding energy from a ground state and a spin-polarised core-hole run (48 atoms, 32 k-points): 99 s on 16 vCPUs (AMD EPYC).", "Together these used 5.8 vCPU-hours."]}}